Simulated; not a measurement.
{"formula": "Hf2ZrPt9", "space_group": "P4/mmm", "property": "plasma frequency and Fermi velocity", "method": {"name": "r²SCAN", "program": "The DFT code and BoltzTraP2 26.3.1", "known_error": "In our tests on 28 metals, its plasma frequencies missed the measured ones by 13% in the median and were mostly too high, most of all in the magnets Fe and FeSn, at 1.7 and 2.6 times the measured."}, "notes": ["BoltzTraP2 interpolated the bands from 1734 irreducible k-points. The sums over the Fermi surface are at 300 K, without spin–orbit coupling. The plasma frequency is Drude's, unscreened. All electrons are taken to have one mean free path λ, which isn't calculated. Correlations that make electrons heavier are left out."], "structure": {"cell": {"a": 4.012, "c": 12.035}, "sites": [["Hf", "2g", 0, 0, 0.3336], ["Zr", "1a", 0, 0, 0], ["Pt", "1c", 0.5, 0.5, 0], ["Pt", "2e", 0, 0.5, 0.5], ["Pt", "2h", 0.5, 0.5, 0.3339], ["Pt", "4i", 0, 0.5, 0.1676]], "relaxed_in": "r²SCAN", "starting_structure": "a calculated one from the Alexandria database"}, "values": {"plasma_frequency_eV": 2.27, "rms_fermi_velocity_1e5_m_per_s": 7.85, "resistivity_times_mean_free_path_1e-16_ohm_m2": 81.1, "lowest_plasma_frequency_eV": 2.25, "highest_plasma_frequency_eV": 2.28, "resistivity_times_mean_free_path_along_best_axis_1e-16_ohm_m2": 80.9, "resistivity_times_mean_free_path_along_worst_axis_1e-16_ohm_m2": 81.5}, "ground_state": {"method": "r²SCAN", "program": "dft", "energy_above_hull_meV_per_atom": 8, "magnetic_order": "none"}, "notes_on_the_results": {"notes": ["The plasma frequency is 2.28 eV in the ab plane and 2.25 along c, with a root mean square of 2.27. On their own k-mesh, these sums have 0.052 states per eV and atom at the Fermi level.", "The resistivity times λ is 80.9 × 10⁻¹⁶ Ω m² in the ab plane and 81.5 along c, with a harmonic mean of 81.1."]}, "run_times": {"this_property": ["r²SCAN single point with band energies (12 atoms, 256 k-points, bands at 50 k-points): 26 s on 4 vCPUs (Intel Xeon).", "r²SCAN single point with band energies, 9 runs (12 atoms, 256 k-points): from 14 s (bands at 115 k-points) to 84 s (bands at 867 k-points) on 16 vCPUs, summing to 5.0 min.", "BoltzTraP2, band interpolation and Boltzmann transport, 5 runs (12 atoms, 6 bands): from 6 s (50 irreducible k-points) to 33 s (1,734 irreducible k-points) on 4 vCPUs (AMD EPYC), summing to 72 s.", "Together these used 86 vCPU-minutes."]}}